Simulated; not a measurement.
{"formula": "NdBi2O4Br", "space_group": "P4/mmm", "property": "elastic stiffness", "method": {"name": "r²SCAN, from the stresses under strains of about 1% with the atoms relaxed, at 0 K", "program": "our DFT code", "known_error": "In our tests of r²SCAN on semiconductors and insulators without moments, the bulk modulus was typically 6% from the measured one (167 crystals), and the shear modulus 4%, mostly too high (57)."}, "notes": ["The constants are the independent ones, in Voigt's notation, with x along a and y in the plane of a and b.", "The first three moduli are a polycrystal's, as Hill's means of Reuss's and Voigt's bounds, and they give the sound speeds and the Debye temperature. The hydrostatic bulk modulus is a single crystal's, in the limit of zero pressure. The minimum conductivity is Cahill's estimate of what vibrations alone would carry in the same solid fully disordered, at high temperature, and isn't the crystal's.", "An elastically stable crystal can still have unstable vibrations.", "With 4f held in the core, any softening from those electrons' order or their response to a strain is left out. In our tests on 19 such crystals of trivalent lanthanides, eight of them elements, the bulk modulus was typically 4% from the measured one.", "The values leave out spin–orbit coupling.", "The remaining notes are on the crystal's structure and ground state.", "Nd is calculated as trivalent, with its 4f electrons held in the core, so their moment and levels are left out. Its PAW file is pslibrary's, regenerated with an added f projector that was set by agreement with VASP.", "The gap in r²SCAN is typically 20 to 30% too narrow, by our tests.", "With spin–orbit coupling a gap in r²SCAN is usually too narrow, so it needn't be nearer the real one than the gap without.", "The ground state's values with spin–orbit coupling are our DFT code's without it, plus the changes that VASP finds in r²SCAN, since our DFT code can't add it with our PAW files that hold 4f electrons in the core."], "caution": "The crystal's structure or ground state is in some doubt; see the notes after the results.", "structure": {"cell": {"a": 3.945, "c": 9.344}, "sites": [["Nd", "1a", 0, 0, 0], ["Bi", "2h", 0.5, 0.5, 0.272], ["O", "4i", 0, 0.5, 0.1571], ["Br", "1b", 0, 0, 0.5]], "relaxed_in": "r²SCAN", "starting_structure": "a measured one from the Crystallography Open Database"}, "values": {"bulk_modulus_GPa": 70.2, "shear_modulus_GPa": 37.3, "young_modulus_GPa": 95.0, "poisson_ratio": 0.27, "elastically_stable": true, "elastic_constants_GPa": {"C11": 164, "C12": 82.1, "C13": 31.1, "C33": 79.9, "C44": 22.2, "C66": 77.5}, "density_g_per_cm3": 8.06, "hydrostatic_bulk_modulus_GPa": 63.0, "bulk_modulus_bounds_GPa": [63.0, 77.5], "shear_modulus_bounds_GPa": [32.5, 42.0], "universal_anisotropy_index": 1.7, "bulk_over_shear_modulus": 1.88, "young_moduli_along_x_y_z_GPa": [120, 120, 72.1], "linear_compressibilities_along_x_y_z_per_TPa": [2.75, 2.75, 10.4], "longitudinal_sound_speed_km_per_s": 3.86, "transverse_sound_speed_km_per_s": 2.15, "mean_sound_speed_km_per_s": 2.39, "debye_temperature_K": 271, "minimum_lattice_thermal_conductivity_W_per_m_K": 0.66}, "ground_state": {"method": "r²SCAN", "program": "our DFT code", "energy_above_hull_meV_per_atom": 0, "magnetic_order_without_4f_moments": "none"}, "notes_on_the_results": {"notes": ["The remaining notes are on the crystal's structure and ground state.", "The ground state's band edges weren't searched for again with spin–orbit coupling, so its gap with that may be too wide."]}, "run_times": {"this_property": ["Our DFT code, r²SCAN relaxation in a fixed cell for the elastic constants, 2 runs (8 atoms, 128 k-points, 5 steps): 13 to 14 s each on 16 vCPUs (AMD EPYC).", "Our DFT code, r²SCAN relaxation in a fixed cell for the elastic constants, 3 runs (8 atoms, 128 k-points): from 8 s (1 step) to 21 s (4 steps) on 4 vCPUs (AMD EPYC), summing to 48 s.", "Together these used 10 vCPU-minutes."]}}